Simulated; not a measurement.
{"formula": "TmPO4", "space_group": "I4_1/amd", "property": "relaxed structure and ground state", "method": {"name": "SCAN", "program": "VASP 6.6.1", "in_general": "The crystal is relaxed with density functional theory in VASP, a plane-wave PAW code, using SCAN, a meta-GGA functional, with spin. DFT starts from a learned potential's guess (PET-MAD or PET-OMat) where that lies near the starting structure, and from the starting structure too where the guess goes far. A few collinear magnetic orders are tried wherever a moment survives, and the relaxation keeps the starting symmetry unless such an order lowers it. All this is at 0 K, for perfectly ordered crystals, without zero-point energy, spin–orbit coupling, a Hubbard U or long-range dispersion forces. VASP gives the energies, forces and stresses, and our own optimiser moves the atoms and the cell, with the stress corrected for the finite cutoff.", "caveats": ["Tm's empty 4f level may really lie below the conduction band, and narrow the gap.", "Holding 4f in the core can leave false steps in formation energy against La and Lu, which keep it in the valence. We haven't measured them in SCAN. A frozen 4f shell overstates the lanthanides' contraction. In our r²SCAN tests against measured cells, insulators' volumes were typically 2% too large with Pr or Nd and 1 to 2% too small with Dy to Tm, against 0.5% too large with Y, La or Lu.", "Our PAW files hold the 4f electrons of Tm in the core, as those of a trivalent ion, so its 4f moments and levels are left out unless a method treats that shell by name."]}, "notes": ["Tm is calculated as trivalent, with its 4f electrons held in the core, so their moment and levels are left out.", "Holding 4f in the core can leave false steps in formation energy against La and Lu, which keep it in the valence. We haven't measured them in SCAN. A frozen 4f shell overstates the lanthanides' contraction. In our r²SCAN tests against measured cells, insulators' volumes were typically 2% too large with Pr or Nd and 1 to 2% too small with Dy to Tm, against 0.5% too large with Y, La or Lu. Tm's empty 4f level may really lie below the conduction band, and narrow the gap."], "values": {"volume_Å3_per_atom": 11.34, "density_g_per_cm3": 6.44, "formation_energy_eV_per_atom": -3.347, "band_gap_eV": 6.93, "least_direct_gap_eV": 6.93, "magnetic_order_without_4f_moments": "none"}, "structure": {"origin_choice": 2, "cell": {"a": 6.774, "c": 5.932}, "sites": [["Tm", "4a", 0, 0.75, 0.125], ["P", "4b", 0, 0.25, 0.375], ["O", "16h", 0, 0.0731, 0.2127]], "relaxed_in": "SCAN", "starting_structure": "a measured one from the Crystallography Open Database", "before_relaxation": {"space_group": "I4_1/amd", "origin_choice": 2, "cell": {"a": 6.829, "c": 5.98}, "sites": [["Tm", "4a", 0, 0.75, 0.125], ["P", "4b", 0, 0.25, 0.375], ["O", "16h", 0, 0.072, 0.213]]}}, "measured": ["Measured at an unlisted temperature: a = 6.829 Å and c = 5.980 Å (Ni et al., American Mineralogist 80, 21, 1995; COD 9001659). The relaxed volume is 2.4% smaller. In the measured cell, the relaxed fractional coordinates put every atom within 0.01 Å of its measured place."], "notes_on_the_results": {"notes": ["Relaxed TmPO₄: space group I4_1/amd, 12 atoms in the primitive cell, 11.34 Å³ per atom, 6.44 g/cm³", "Neighbours: Tm has 8 O (4 at 2.25 and 4 at 2.33 Å) [distorted TmO₈ triangular dodecahedron]. P has 4 O at 1.54 Å. O has 1 P at 1.54 Å and 2 Tm at 2.25 and 2.33 Å. The shortest Tm–Tm distance is 3.70 Å.", "Formation energy: −3.347 eV per atom, from hcp Tm (space group P6_3/mmc, with weak ferromagnetic 5d moments in SCAN), black P (space group Cmce; measured enthalpies usually start from red P or else from white P, which lies higher) and O₂ molecules.", "Magnetism: no moments survive from a start with parallel spins. Tm's 4f moment is left out, since its 4f electrons are held in the core.", "Band gap (SCAN): 6.93 eV, direct, at Γ."]}, "run_times": {"this_calculation": ["VASP, SCAN single point, 2 runs (12 atoms): 2.6 min (192 k-points) and 3.2 min (32 k-points, spin-polarised, light settings) on 4 vCPUs (AMD EPYC).", "The learned potential PET-OMat, finite-difference Hessian to precondition DFT's relaxation (12 atoms): 10 s on 4 vCPUs (Intel Xeon).", "VASP, SCAN relaxation (12 atoms, 32 k-points, 3 steps): 2.5 min on 4 vCPUs (Intel Xeon).", "VASP, SCAN single point with band energies (12 atoms, 4×4×4 k-mesh, bands at 53 k-points): 5.0 min on 4 vCPUs (AMD EPYC).", "Together these used 54 vCPU-minutes."]}}